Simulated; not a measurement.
{"formula": "Ba2ZnSb", "space_group": "Amm2", "property": "Bader charges", "method": {"name": "r²SCAN+rVV10, with Bader's analysis of the density", "program": "our DFT code", "known_error": "In our tests on over 100 crystals, our DFT code's and VASP's mean charges of an element differed by 0.01 e in the median, and by about 0.3 e at most, in perchlorates, where our DFT code's match a calculation with all the electrons."}, "notes": ["A Bader charge is not an oxidation state: in a salt it's usually smaller, and in an alloy it also counts how the atoms share the space.", "Our own script averages the atoms' charges, and gives any maximum of the density on a bond between two like atoms of a non-metal or metalloid to those atoms.", "Electrons between the atoms, as in an electride, count as an atom's unless the density has a maximum there.", "The values leave out spin–orbit coupling.", "The remaining notes are on the crystal's structure and ground state.", "r²SCAN+rVV10 can give a metal moments that are too large, or that the real one lacks, and can choose the wrong order."], "caution": "The crystal's structure or ground state is in some doubt; see the notes after the results.", "values": {"mean_charges_e": {"Ba": 1.17, "Zn": -0.79, "Sb": -1.55}, "mean_basin_volumes_Å3": {"Ba": 32.5, "Zn": 35.0, "Sb": 47.4}}, "structure": {"cell": {"a": 4.708, "b": 4.989, "c": 12.551}, "sites": [["Ba", "2a", 0, 0, 0], ["Ba", "2b", 0.5, 0, 0.2757], ["Zn", "2a", 0, 0, 0.7127], ["Sb", "2b", 0.5, 0, 0.5692]], "relaxed_in": "r²SCAN+rVV10", "starting_structure": "a calculated one from the Alexandria database"}, "ground_state": {"method": "r²SCAN+rVV10", "program": "our DFT code", "energy_above_hull_meV_per_atom": 135, "magnetic_order": "ferromagnetic", "kind_of_order_is_decided_in_this_method": false}, "notes_on_the_results": {"notes": ["The remaining notes are on the crystal's structure and ground state.", "The magnetic order is undecided, since no order with opposed spins was tried."]}, "run_times": {"this_property": ["Our DFT code, r²SCAN+rVV10 single point with Bader charges (4 atoms, 1,440 k-points, spin-polarised): 30 s on 16 vCPUs (AMD EPYC)."]}}